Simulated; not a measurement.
{"material": "amorphous Si₅₆Mg₄₄ oxide", "family": "silicate glasses and oxynitrides", "design": {"base": "Si", "second": "Mg", "second_percent": 44, "third": null, "third_percent": 0, "fourth": null, "fourth_percent": 0, "nitrogen": 0}, "nominal_atomic_percent": {"Mg": 17.19, "O": 60.94, "Si": 21.88}, "method": "One cell of this glass, which learned potentials quenched from the melt and DFT then relaxed. One cell's values scatter about the glass's. Springs kept the hot anions from pairing. So fast a quench leaves more disorder than a real glass has, and the composition may really crystallise or unmix. VASP then calculated the cells in r²SCAN+rVV10 at one k-point, without spin. A cell counts as relaxed if no force is over 0.15 eV/Å. A learned potential proposes how the ions follow a strain or a field, and directions in which it slides are pinned. That can leave one cell's modulus a fifth too high. The moduli are Voigt's averages, an upper bound. Neighbours are counted within 1.32 times the cation's usual distance to its three nearest anions, and their means are over the cations. The mean bond length averages each kind of bond's median. The formation energy is from the elements' crystals and molecules, whose runs had their own cutoff and k-meshes, with no correction. The electrons' responses are plain r²SCAN's. The spectrum is of independent electrons on a finer mesh, with the empty bands raised by HSE06's shift. Tauc's line is fitted where α is 30,000 to 200,000 per cm, and no gap is given where it ends well below the cells' lowest transitions. The index is at 633 nm, from ε∞ in a finite field, with that spectrum's dispersion.", "check_against_measurements": {"summary": "Against measurements on dense films and bulk glasses of oxides and oxynitrides, this method's mean error, and its root-mean-square error in a change, were: density 1% low and 5% (45 cases); Young's modulus 18% low and 21% (29 cases); index 1% high and 3% (34 cases); dielectric constant κ 3% low and 37% (76 cases); Tauc gap 13% low and 23% (31 cases, and 1 with no value). Over amorphous materials of all sorts, they were 1% high and 2% for 50 bond lengths, and 1% high and 13% for 53 coordination numbers. No formation energy or thermal conductivity was compared.", "properties": {"density": {"bar": "met", "least_change_taken_as_resolved": "12%"}, "Young's modulus": {"bar": "missed, with an error in a change of 21% (23% among films), against a bar of 11% and 64% for predicting no change", "least_change_taken_as_resolved": "26%"}, "refractive index": {"bar": "missed, with an error in a change of 4.1% among films, against a bar of 3.5% and 19% for predicting no change", "least_change_taken_as_resolved": "7%"}, "dielectric constant κ": {"bar": "missed, with an error in a change of 37% (45% among films), against a bar of 15% and 90% for predicting no change", "least_change_taken_as_resolved": "57%"}, "Tauc gap": {"bar": "missed, with an error in a change of 23%, against a bar of 9% and 39% for predicting no change", "least_change_taken_as_resolved": "26%"}, "mean bond length": {"bar": "missed, with an error in a change of 2.7% among films, against a bar of 2% and 22% for predicting no change", "least_change_taken_as_resolved": "4%"}, "mean coordination number": {"bar": "missed, with an error in a change of 13% (15% among films), against a bar of 10% and 69% for predicting no change", "least_change_taken_as_resolved": "17%"}}}, "atoms_in_the_cell": {"Mg": 17, "O": 61, "Si": 22}, "density_g_per_cm3": 2.707, "youngs_modulus_gpa": 104.699, "mean_coordination": 4.282, "mean_bond_length_angstrom": 1.815, "formation_energy_ev_per_atom": -2.992, "static_dielectric_constant": 6.056, "refractive_index": 1.574, "tauc_gap_ev": 6.037, "bulk_modulus_gpa": 61.227, "shear_modulus_gpa": 43.086, "electronic_dielectric_constant": 2.444, "hse06_gap_between_levels_at_gamma_ev": 5.767, "failures": [], "structure_from_the_learned_potential": {"cubic_cell_side_angstrom": 10.797, "positions_angstrom": {"Mg": [[7.995, 4.771, 4.422], [10.747, 3.72, 4.728], [4.833, 7.947, 9.493], [7.758, 7.938, 0.482], [4.687, 6.041, 0.78], [6.585, 7.552, 5.767], [6.701, 10.418, 7.121], [10.213, 6.857, 6.159], [2.84, 4.622, 5.527], [8.838, 1.697, 3.128], [4.368, 2.092, 6.922], [10.521, 9.556, 4.02], [1.001, 6.928, 3.206], [8.485, 5.138, 7.365], [3.853, 4.391, 9.102], [2.831, 7.576, 6.456], [5.878, 2.281, 3.877]], "O": [[1.504, 3.638, 1.002], [1.83, 3.025, 4.965], [1.368, 1.487, 9.46], [6.572, 8.821, 8.407], [9.663, 2.056, 4.854], [1.237, 3.763, 8.217], [10.158, 10.417, 0.027], [3.31, 7.414, 0.079], [6.606, 3.511, 5.261], [10.209, 1.973, 1.154], [0.764, 8.189, 10.224], [5.202, 5.875, 9.501], [3.745, 9.615, 2.03], [8.459, 7.501, 7.091], [0.968, 8.27, 6.383], [4.514, 7.606, 5.327], [7.56, 6.718, 4.149], [1.447, 8.946, 3.184], [7.172, 0.774, 3.732], [1.5, 0.058, 1.335], [7.599, 6.764, 9.655], [4.849, 0.222, 7.307], [9.864, 2.749, 9.415], [3.843, 4.366, 0.406], [10.719, 1.806, 7.192], [9.503, 4.954, 5.651], [3.726, 2.438, 8.763], [6.174, 9.295, 2.836], [3.319, 1.784, 0.467], [8.313, 0.607, 6.797], [2.281, 10.497, 6.972], [1.131, 6.293, 1.191], [8.956, 8.68, 9.593], [7.89, 2.783, 0.38], [10.177, 7.48, 4.213], [0.086, 9.875, 8.317], [9.949, 4.515, 0.595], [4.236, 1.969, 4.951], [5.746, 2.976, 2.074], [7.415, 4.326, 8.803], [2.411, 0.574, 3.686], [4.414, 4.11, 6.872], [3.392, 10.653, 9.43], [6.517, 9.507, 5.444], [10.036, 0.116, 2.709], [3.732, 8.541, 7.958], [10.372, 5.908, 7.993], [4.601, 7.096, 2.625], [2.542, 6.297, 4.235], [6.566, 5.747, 6.538], [1.873, 5.859, 9.456], [8.87, 7.492, 1.889], [2.038, 5.789, 6.878], [4.741, 5.144, 4.562], [6.69, 5.063, 0.644], [8.128, 3.677, 2.777], [8.488, 9.214, 3.877], [0.26, 4.873, 3.089], [3.208, 2.978, 2.788], [10.635, 10.529, 5.769], [5.736, 8.159, 0.584]], "Si": [[2.307, 10.167, 2.577], [7.046, 9.999, 4.024], [9.666, 1.104, 6.165], [9.465, 3.025, 0.141], [5.011, 8.618, 1.983], [1.059, 5.379, 8.108], [1.795, 6.998, 10.631], [2.862, 2.088, 4.106], [6.739, 5.347, 9.77], [3.618, 10.148, 7.883], [0.401, 2.424, 8.577], [5.634, 4.618, 5.908], [0.478, 4.767, 1.512], [8.712, 7.606, 3.459], [7.923, 7.955, 8.522], [10.476, 9.279, 9.742], [3.073, 3.206, 1.2], [7.062, 3.633, 1.522], [10.723, 0.423, 1.308], [0.815, 9.785, 6.877], [2.979, 1.398, 9.744], [4.12, 6.615, 4.144]]}}, "structure_relaxed_by_dft": {"cubic_cell_side_angstrom": 10.718, "positions_angstrom": {"Mg": [[7.964, 4.725, 4.396], [10.702, 3.707, 4.706], [4.803, 7.9, 9.389], [7.735, 7.755, 0.444], [4.672, 6.012, 0.748], [6.559, 7.536, 5.752], [6.673, 10.372, 7.09], [10.138, 6.797, 6.137], [2.828, 4.583, 5.467], [8.808, 1.7, 3.075], [4.334, 2.083, 6.885], [10.477, 9.451, 4.022], [1.002, 6.851, 3.165], [8.436, 4.956, 7.34], [3.762, 4.361, 9.024], [2.783, 7.507, 6.37], [5.882, 2.298, 3.875]], "O": [[1.47, 3.588, 0.927], [1.819, 2.969, 4.992], [1.357, 1.427, 9.431], [6.504, 8.736, 8.333], [9.591, 2.087, 4.798], [1.253, 3.747, 8.277], [10.014, 10.367, 0.049], [3.31, 7.402, 0.095], [6.597, 3.497, 5.306], [10.086, 1.972, 1.197], [0.769, 8.187, 10.167], [5.135, 5.826, 9.387], [3.752, 9.56, 1.977], [8.436, 7.571, 6.962], [0.945, 8.236, 6.34], [4.492, 7.569, 5.281], [7.494, 6.653, 4.128], [1.467, 8.848, 3.145], [7.148, 0.79, 3.667], [1.496, 0.05, 1.293], [7.571, 6.632, 9.477], [4.819, 0.225, 7.254], [9.764, 2.672, 9.349], [3.797, 4.356, 0.392], [10.68, 1.848, 7.121], [9.454, 4.906, 5.636], [3.693, 2.401, 8.718], [6.166, 9.221, 2.79], [3.333, 1.75, 0.509], [8.237, 0.711, 6.778], [2.249, 10.474, 6.94], [1.122, 6.241, 1.153], [8.88, 8.574, 9.54], [7.773, 2.728, 0.379], [10.122, 7.393, 4.195], [0.037, 9.854, 8.265], [9.832, 4.491, 0.556], [4.233, 1.972, 4.917], [5.631, 2.995, 2.073], [7.292, 4.156, 8.722], [2.41, 0.554, 3.657], [4.351, 4.114, 6.852], [3.394, 10.529, 9.389], [6.475, 9.479, 5.405], [10.011, 0.109, 2.741], [3.677, 8.457, 7.867], [10.223, 5.833, 8.0], [4.598, 7.037, 2.584], [2.548, 6.223, 4.179], [6.532, 5.751, 6.575], [1.893, 5.905, 9.329], [8.846, 7.386, 1.87], [1.897, 5.729, 6.754], [4.763, 5.109, 4.544], [6.635, 5.039, 0.606], [8.029, 3.651, 2.754], [8.452, 9.135, 3.853], [0.255, 4.812, 3.046], [3.11, 3.01, 2.796], [10.535, 10.485, 5.727], [5.738, 8.06, 0.543]], "Si": [[2.312, 10.079, 2.535], [7.018, 9.938, 3.98], [9.596, 1.149, 6.115], [9.345, 2.989, 0.139], [5.007, 8.552, 1.931], [1.01, 5.343, 8.061], [1.798, 6.993, 10.548], [2.844, 2.065, 4.094], [6.656, 5.257, 9.632], [3.591, 10.068, 7.82], [0.413, 2.386, 8.548], [5.614, 4.614, 5.929], [0.458, 4.721, 1.464], [8.659, 7.527, 3.438], [7.874, 7.889, 8.416], [10.368, 9.239, 9.687], [3.05, 3.189, 1.198], [6.96, 3.615, 1.503], [10.64, 0.422, 1.318], [0.788, 9.75, 6.84], [2.974, 1.351, 9.711], [4.124, 6.564, 4.098]]}}, "run_times": ["melt and quench on the learned potential PET-MAD-S 1.6, 4 runs (100 to 102 atoms): 5,545 to 8,483 s each on 4 vCPUs (AMD EPYC).", "r²SCAN+rVV10 relaxation in VASP, 6 runs (100 to 102 atoms): 176 to 380 s each on 16 vCPUs (AMD EPYC, Intel Xeon).", "r²SCAN response to a field in VASP, 4 runs (100 to 102 atoms): 660 to 956 s each on 16 vCPUs (AMD EPYC).", "r²SCAN+rVV10 force constants in VASP, 4 runs (100 to 102 atoms): 433 to 696 s each on 16 vCPUs (AMD EPYC, Intel Xeon).", "r²SCAN+rVV10 elastic constants in VASP, 6 runs (100 to 102 atoms): 615 to 2,282 s each on 16 vCPUs (AMD EPYC, Intel Xeon).", "HSE06 levels in VASP, 4 runs (100 to 102 atoms): 110 to 140 s each on 16 vCPUs (AMD EPYC, Intel Xeon).", "r²SCAN optical spectrum in VASP, 4 runs (100 to 102 atoms): 346 to 612 s each on 16 vCPUs (AMD EPYC, Intel Xeon).", "melt and quench on the learned potential PET-MAD-S 1.6 (with VASP's single points, to correct its pressure), 2 runs (100 atoms): 5,163 to 6,474 s each on 4 vCPUs (AMD EPYC, Intel Xeon)."]}